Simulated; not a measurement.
{"formula": "Ba2SrSbN", "space_group": "P4/mmm", "property": "plasma frequency and Fermi velocity", "method": {"name": "r²SCAN+rVV10", "program": "The DFT code and BoltzTraP2 26.3.1", "known_error": "In our tests on 28 metals, its plasma frequencies missed the measured ones by 13% in the median and were mostly too high, most of all in the magnets Fe and FeSn, at 1.7 and 2.6 times the measured."}, "notes": ["BoltzTraP2 interpolated the bands from 5679 irreducible k-points. The sums over the Fermi surface are at 300 K, without spin–orbit coupling. The plasma frequency is Drude's, unscreened. All electrons are taken to have one mean free path λ, which isn't calculated. Correlations that make electrons heavier are left out."], "caution": "Some of these results are doubtful; see the notes after them.", "values": {"plasma_frequency_eV": 0.37, "rms_fermi_velocity_1e5_m_per_s": 2.07, "resistivity_times_mean_free_path_1e-16_ohm_m2": 813, "lowest_plasma_frequency_eV": 0.37, "highest_plasma_frequency_eV": 0.38, "resistivity_times_mean_free_path_along_best_axis_1e-16_ohm_m2": 777, "resistivity_times_mean_free_path_along_worst_axis_1e-16_ohm_m2": 896}, "structure": {"cell": {"a": 5.467, "c": 5.22}, "sites": [["Ba", "2e", 0, 0.5, 0.5], ["Sr", "1a", 0, 0, 0], ["Sb", "1c", 0.5, 0.5, 0], ["N", "1b", 0, 0, 0.5]], "relaxed_in": "r²SCAN+rVV10", "starting_structure": "a calculated one from the Alexandria database"}, "ground_state": {"method": "r²SCAN+rVV10", "program": "dft", "energy_above_hull_meV_per_atom": 64, "magnetic_order": "none"}, "notes_on_the_results": {"notes": ["The plasma frequency is 0.38 eV in the ab plane and 0.37 along c, with a root mean square of 0.37. On their own k-mesh, these sums have 0.039 states per eV and atom at the Fermi level.", "The resistivity times λ is 777 × 10⁻¹⁶ Ω m² in the ab plane and 896 along c, with a harmonic mean of 813.", "In this method it has few carriers, whose number rests on a slight overlap of the bands, so these figures are only rough.", "The remaining notes are on the crystal's structure and ground state.", "The ground state's bands, in r²SCAN+rVV10, touch or overlap only slightly, and that functional can close a real gap."]}, "run_times": {"this_property": ["r²SCAN+rVV10 single point with band energies, 2 runs (5 atoms, 288 k-points): 18 s (bands at 58 k-points) and 31 s (bands at 135 k-points) on 4 vCPUs (Intel Xeon).", "r²SCAN+rVV10 single point with band energies, 10 runs (5 atoms, 288 k-points): from 4 s (bands at 322 k-points) to 32 s (bands at 2,119 k-points) on 16 vCPUs, summing to 2.7 min.", "BoltzTraP2, band interpolation and Boltzmann transport, 5 runs (5 atoms, 5 bands): from 2 s (58 irreducible k-points) to 25 s (2,119 irreducible k-points) on 4 vCPUs (AMD EPYC), summing to 38 s.", "BoltzTraP2, band interpolation and Boltzmann transport (5 atoms, 5 bands, 5,679 irreducible k-points): 2.7 min on 32 vCPUs (AMD EPYC).", "Together these used 2.3 vCPU-hours."]}}